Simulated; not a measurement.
{"formula": "MnInCrS4", "space_group": "Imma", "property": "Bader charges", "method": {"name": "r²SCAN, with Bader's analysis of the density", "program": "our DFT code", "known_error": "In our tests on over 100 crystals, our DFT code's and VASP's mean charges of an element differed by 0.01 e in the median, and by about 0.3 e at most, in perchlorates, where our DFT code's match a calculation with all the electrons."}, "notes": ["A Bader charge is not an oxidation state: in a salt it's usually smaller, and in an alloy it also counts how the atoms share the space.", "Our own script averages the atoms' charges, and gives any maximum of the density on a bond between two like atoms of a non-metal or metalloid to those atoms.", "The remaining notes are on the crystal's structure and ground state.", "r²SCAN can choose the wrong magnetic order, or give one to a crystal that really has none."], "caution": "The crystal's structure or ground state is in some doubt; see the notes after the results.", "structure": {"cell": {"a": 7.292, "b": 7.422, "c": 10.474}, "sites": [["Mn", "4e", 0, 0.25, 0.6264], ["In", "4a", 0, 0, 0], ["Cr", "4c", 0.25, 0.25, 0.25], ["S", "8h", 0, 0.0265, 0.2493], ["S", "8i", 0.2462, 0.25, 0.0189]], "relaxed_in": "r²SCAN", "starting_structure": "a calculated one from the Materials Project"}, "values": {"mean_charges_e": {"Mn": 1.25, "In": 1.46, "Cr": 1.44, "S": -1.04}, "mean_basin_volumes_Å3": {"Mn": 14.6, "In": 14.6, "Cr": 10.0, "S": 25.6}}, "ground_state": {"method": "r²SCAN", "program": "our DFT code", "energy_above_hull_meV_per_atom": 23, "magnetic_order": "antiferromagnetic"}, "notes_on_the_results": {"notes": ["The remaining notes are on the crystal's structure and ground state.", "Without a U, the gap in r²SCAN of a compound with moments on an open d shell can be several times too narrow."]}, "run_times": {"this_property": ["Our DFT code, r²SCAN single point with Bader charges (28 atoms, 72 k-points, spin-polarised): 32 s on 16 vCPUs (AMD EPYC)."]}}